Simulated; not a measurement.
{"series": "Selective deposition: MoO₂Cl₂ [dichlorodioxomolybdenum], after hexyne [3-hexyne], on two surfaces. The first is each member in turn, and the second is amorphous HfO₂ with 6.7 OH per nm²", "what_changes": "the first surface", "about": "These values are gathered from the members' own records, and the series may have further members that aren't given here. A pair of members is compared in the methods that have both. The methods disagree on it if two put it in opposite orders, each by more than any stated margin, and it's otherwise too close to tell if one is within that margin. Signs are counted likewise. A percentage is null where the mean size is within the margin. Agreement between methods doesn't show that they're right.", "quantities": [{"quantity": "the inhibitor's binding energy on the first clean surface less that on the second, in eV, which is negative where the first binds it more strongly", "methods_and_checks": ["Plane-wave PAW DFT, on periodic slabs. Learned potentials quenched any glass and proposed the poses and paths, and r²SCAN+rVV10 refined the lowest, so it gives the structures, bond lengths and charges. The other functionals' energies are single points on those structures, with hybrids only where the slab has a gap. A lower pose or path may exist, and only a few sorts of first reaction were searched. This method's transition states missed our check against measurements: r²SCAN+rVV10 put 18 of 19, mostly of small molecules on silicon and metals, lower against the gas than experiments do, and was off by 0.38 eV on average (76% of their mean size, or 3.7 decades in a rate at 250 °C), and rev-vdW-DF2 by 0.30 eV (59%). A second check judged r²SCAN+rVV10's mean errors by pass marks that we fixed beforehand. Its measurements are mostly of small molecules, and its desorptions mostly of weakly bound ones, near 200 K. The 55 free-energy barriers to desorption from metals were 22% off, mostly too high, which passes, but is no better than guessing one value for all (rev-vdW-DF2 was 30% off, mostly too low, and misses). Without Au and Ag r²SCAN+rVV10's error is 32%, which would miss. The 31 on bare oxides and graphite were 18% off, which passes (rev-vdW-DF2 was 29% off, and misses). The 20 prefactors of desorption were 1.5 decades off, mostly too high, which only just passes, but is no better than guessing one value for all. The 16 free-energy barriers to a first reaction on metals were 26% off, mostly too low, which misses (rev-vdW-DF2 was 26% off, mostly too low, and misses). The 14 free-energy barriers to a layer's decomposition on metals were 51% off, mostly too high, which misses, and is no better than guessing one value for all (rev-vdW-DF2 was 50% off, and misses). The worst was four times too high, in a perfect layer that left its fragments no free site, and 3 more layers gave no value. The 10 chances that a precursor reacts at a collision were 4.2 decades off, too high in 8, which misses, and is no better than guessing one value for all (rev-vdW-DF2 was 4.0 decades off, too high in 8, and misses). About half of those references are our estimates from the dose that saturates a face, whereas the calculation is for its best site. The 12 chances that H₂ or CH₄ reacts at a collision with a metal were 1.6 decades off, too high in 12, which passes (rev-vdW-DF2 was 1.0 decades off, too high in 10, and passes). The 43 full layers' densities were 27% off, which misses. On metals the outcome was right for 42 of 43 molecules that react on heating, and 18 of 27 that leave whole, which misses. Another 5 of its slowest cases hadn't ended. No rate was checked for a precursor of Mo, Ru or Hf, on a native oxide, or for any precursor on a layer. These are calculated steps on ideal slabs, and no forecast of whether or where a film grows, even where the methods agree. A rule that we built on such steps called 22 of 50 published cases of selective deposition rightly (44%), where always saying “no selectivity” gets 25."], "members": [{"member": "Si(100)-(2×1), with one H on each dimer atom", "note": "Our H-terminated Si(100) is taken to keep all its H, but a dimer's loss of H₂ costs only 2.2 eV on average in r²SCAN+rVV10. So a hot face has some bare dimers, whose reactions are left out, and can outweigh those that are given.", "r²SCAN+rVV10": 0.6, "rev-vdW-DF2": 0.4, "optB88-vdW": 0.5, "HSE06-D3(BJ)": 0.58, "ωB97M-V": 0.59}, {"member": "amorphous MoO₃ with 4.1 OH per nm² (a model of molybdenum's native oxide)", "note": "Its binding on oxidised Mo has these doubts. D3's coefficients for Mo switch near these structures, by a step of about 0.18 eV for each such atom, so HSE06-D3(BJ)'s values are less sure.", "r²SCAN+rVV10": 0.36, "rev-vdW-DF2": 0.27, "optB88-vdW": 0.3, "HSE06-D3(BJ)": 0.37}, {"member": "amorphous WO₃ with 4.1 OH per nm² (a model of tungsten's native oxide)", "note": "Its binding on oxidised W has these doubts. D3's coefficients for W switch near these structures, by a step of about 0.13 eV for each such atom, so HSE06-D3(BJ)'s values are less sure.", "r²SCAN+rVV10": 0.05, "rev-vdW-DF2": -0.06, "optB88-vdW": -0.03, "HSE06-D3(BJ)": 0.21, "ωB97M-V": 0.14}, {"member": "bare C54-TiSi₂(001)", "note": "Its binding on TiSi₂(001) has these doubts. The bound molecule has a bond far longer than in the gas (C–C, by 22%), so it's only loosely called whole.", "r²SCAN+rVV10": -2.05, "rev-vdW-DF2": -2.03, "optB88-vdW": -1.71}, {"member": "bare Co(0001)", "r²SCAN+rVV10": -2.2, "rev-vdW-DF2": -2.14, "optB88-vdW": -1.81}, {"member": "bare Cu(111)", "r²SCAN+rVV10": -0.95, "rev-vdW-DF2": -0.64, "optB88-vdW": -0.35}, {"member": "bare Mo(110)", "r²SCAN+rVV10": -3.56, "rev-vdW-DF2": -3.37, "optB88-vdW": -2.99}, {"member": "bare Pt(111)", "note": "Its binding on Pt(111) has these doubts. The program warned of the electronic state or energy of the bound molecule (unconfirmed nonmagnetic state).", "r²SCAN+rVV10": -2.31, "rev-vdW-DF2": -2.07, "optB88-vdW": -1.78}, {"member": "bare TiN(100)", "r²SCAN+rVV10": -0.18, "rev-vdW-DF2": 0.02, "optB88-vdW": 0.06}, {"member": "bare W(110)", "r²SCAN+rVV10": -4.08, "rev-vdW-DF2": -3.71, "optB88-vdW": -3.29}, {"member": "bare cubic TaN(100), distorted", "note": "Its binding on TaN(100) has these doubts. The single point of the bound molecule has a force of 0.14 eV/Å, where the run that made its structure had 0.03. That run had no spin, and the single point has moments. Our TaN(100) has only three planes, which may be too few. ", "r²SCAN+rVV10": -1.52, "rev-vdW-DF2": -1.29, "optB88-vdW": -1.23}, {"member": "wurtzite CoO(0001) with 5.7 bridging OH per nm² (a model of cobalt's native oxide)", "note": "On the cobalt oxide, rev-vdW-DF2 and optB88-vdW nearly close the slab's gap (to 0.1 and 0.2 eV, against 0.9 in r²SCAN+rVV10 and 2.6 in HSE06-D3(BJ)), so their values there deserve less trust. For two layers' loss by heat they put the products 0.4 to 1.1 eV (18 to 36%) below r²SCAN+rVV10's, where HSE06-D3(BJ) put them 0.3 eV above.", "r²SCAN+rVV10": 0.2, "rev-vdW-DF2": 0.23, "optB88-vdW": 0.27, "HSE06-D3(BJ)": 0.35}]}]}